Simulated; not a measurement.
{"material": "amorphous SiO₂/largely crystalline HfO₂ with an oxide layer of 50% Ge and 50% Mo", "family": "dipole layers between amorphous silica and largely crystalline hafnia", "design": {"dopant": "Mo", "codopant": "Ge", "share": 50}, "added_cations_1e14_per_cm2": {"Ge": 3.63, "Mo": 3.63}, "method": "Learned potentials made this structure. NEP89 quenched the two films, and PET-MAD relaxed them, and then, with every mass set to 25 u, melted the middle of the stack at 5000 K, held it at 3200 K for 4.5 ps, cooled it to 1400 K in 9 ps and then to 100 K, and relaxed it. r²SCAN at 500 eV (PAW, Γ point, dipole correction) then relaxed it for up to 12 steps, towards 0.12 eV/Å. Atoms tagged 0 stayed where the potentials put them, and those tagged 2 moved as one body. The undoped stacks' and crystalline oxides' values were calculated beforehand in the DFT code, with the same PAW files. A threshold shift is the vacuum step of a blank, which is the same stack with a layer of HfO₂, less this stack's.", "check_against_measurements": "This method missed its check: for six elements, differences between mean shifts were 0.32 V off, where 0.25 was allowed and predicting no change gives 0.44. That supports a large change's direction, and not its size. The other quantities are unchecked. No measured shift was compared for Ge. No measured shift was compared for Mo.", "limits": "There is no silicon channel, gate metal or fixed charge, and the layer was put at the interface by hand. The potentials have no explicit long-range electrostatics. PET-MAD's energies favour large dipoles more than r²SCAN's do, so it probably exaggerates differences between layers. The slab's free faces can set its gap. The melt's height is fixed by an assumed volume for each oxide, which the added thickness mostly repeats.", "note": "This is one small glass. Its step scatters from glass to glass by 0.6 to 1.2 V, depending on the layer, so only the mean of many is a prediction. A state's shares are as the DFT code divides it among the atoms, and another division would give other shares.", "zero_of_the_shifts": "The blank only adds HfO₂ to HfO₂, which should shift nothing, yet its vacuum step lies 0.26 ± 0.05 V from that of the stack with no layer, for an unknown cause. So the zero of these shifts is unsure by about that much, and those from the blank were mostly more negative than the measured ones.", "threshold_shift_of_all_cells_V": {"mean": -0.362, "standard_error": 0.067, "cells": 127, "mean_from_the_stack_with_no_layer": -0.097}, "r2SCAN": {"vacuum_step_hafnia_less_silica_eV": -2.349, "slab_gap_eV": 2.752, "highest_filled_state_shares": {"O": 0.96, "Si": 0.03, "Hf": 0.01, "Ge": 0.0, "Mo": 0.0}, "lowest_empty_state_shares": {"O": 0.39, "Si": 0.0, "Hf": 0.06, "Ge": 0.0, "Mo": 0.55}, "threshold_shift_V": 0.492, "largest_force_left_eV_per_angstrom": 0.107, "dopants": {"Ge": {"effective_coordination_number": 3.97, "oxygen_bond_angstrom": 1.754, "share_of_its_oxygens_on_Si": 0.2, "share_of_its_oxygens_on_Hf": 0.6}, "Mo": {"effective_coordination_number": 3.84, "oxygen_bond_angstrom": 1.777, "share_of_its_oxygens_on_Si": 0.0, "share_of_its_oxygens_on_Hf": 0.65}}, "Si_O_Si_bridges": 46, "oxygens_on_one_Si": 4, "O_O_bonds": 0}, "structure_from_the_learned_potentials": {"cell_angstrom": [10.5, 10.5, 30.0], "elements": "O O Si O Si O O O O O Si Si O O O O O O O Si O O Si O O O O O Si O O O O Si O Si O Si O O Si O O O Si O O O Si O Si Si Si Si Si O O O O O O O O O Si Si Si Si O Si O Si Hf O O O Hf Hf O O O O O O Hf Hf O O O O O O O O O O O O O O O Hf Hf O O Hf Hf O O Hf Hf O O O Hf O O Hf Hf Hf O Hf O O O O O Hf O O Hf Hf O Hf O O O O Hf Hf O O Hf Hf Ge Mo O O O O Ge O O O O O O O O O O Ge O Mo O Mo O Mo O O Ge O", "tags": "0001001101111000001110110011010100000101011001001011111111001111100000001122122121212221211112212222221121111222212211221121211222112111121211121111111111111111111111111111", "positions_angstrom": [[3.497, 2.172, 6.193], [4.709, 10.22, 8.52], [0.591, 2.062, 8.555], [7.496, 2.552, 9.298], [2.102, 1.363, 6.203], [1.678, 7.81, 5.096], [0.7, 2.07, 10.139], [3.722, 4.071, 12.087], [9.574, 1.588, 8.212], [8.471, 0.192, 10.308], [7.008, 4.028, 9.646], [9.417, 5.245, 11.396], [5.724, 6.063, 11.829], [1.025, 2.388, 5.538], [9.637, 4.157, 6.286], [4.038, 8.484, 5.748], [7.383, 0.137, 8.162], [5.687, 0.768, 6.353], [4.64, 8.103, 10.556], [4.745, 4.922, 11.196], [10.148, 6.206, 10.314], [10.448, 8.305, 8.828], [4.633, 1.041, 9.566], [8.13, 4.739, 10.53], [1.365, 6.654, 7.476], [8.922, 6.267, 7.907], [8.339, 8.032, 10.048], [2.258, 7.762, 9.762], [2.509, 8.99, 5.854], [8.82, 9.758, 12.527], [2.26, 10.498, 5.328], [3.434, 1.756, 10.424], [4.19, 7.248, 8.124], [8.236, 1.189, 9.03], [9.948, 6.637, 5.561], [6.011, 10.142, 7.495], [7.526, 5.428, 5.867], [3.742, 7.17, 9.642], [5.747, 3.474, 6.268], [3.409, 9.75, 18.613], [4.978, 2.168, 6.808], [6.804, 5.229, 18.892], [10.461, 4.062, 11.711], [4.911, 2.234, 8.451], [9.001, 5.64, 6.415], [7.14, 7.713, 14.383], [5.216, 6.1, 6.228], [1.629, 1.094, 7.752], [0.479, 2.549, 11.665], [0.963, 3.523, 7.915], [5.506, 7.691, 11.834], [9.412, 7.143, 9.219], [5.807, 0.866, 12.418], [3.406, 2.478, 11.907], [8.137, 9.276, 11.091], [3.814, 5.635, 10.087], [5.954, 10.331, 13.665], [1.891, 2.365, 12.41], [6.573, 4.87, 8.321], [2.074, 9.091, 7.406], [7.276, 1.551, 12.34], [5.58, 0.534, 10.806], [9.923, 1.621, 12.398], [4.529, 1.774, 12.838], [8.635, 0.84, 12.924], [6.244, 4.941, 6.714], [4.938, 7.596, 6.756], [1.471, 7.997, 8.401], [6.199, 8.6, 7.028], [1.042, 6.544, 5.877], [1.518, 5.007, 5.593], [0.704, 3.779, 6.313], [6.43, 4.462, 20.707], [4.942, 0.102, 21.248], [6.381, 6.542, 23.089], [9.881, 4.019, 22.9], [6.621, 1.335, 20.149], [8.131, 5.427, 23.381], [8.127, 9.306, 24.835], [7.441, 7.652, 20.844], [6.381, 4.018, 22.898], [8.484, 1.177, 14.509], [2.88, 6.541, 23.091], [4.305, 6.503, 18.417], [4.63, 5.428, 23.381], [1.129, 0.179, 23.367], [8.134, 6.867, 24.901], [8.366, 1.042, 18.97], [9.88, 1.298, 23.081], [8.499, 7.443, 18.375], [2.169, 7.973, 19.987], [5.536, 1.302, 18.408], [10.016, 1.103, 16.873], [4.628, 9.307, 24.839], [4.631, 6.866, 24.904], [2.993, 1.522, 20.16], [6.378, 9.27, 22.886], [4.629, 4.053, 24.85], [9.881, 6.544, 23.079], [4.628, 1.611, 24.896], [9.881, 9.273, 22.884], [6.381, 8.017, 24.472], [0.756, 2.501, 16.269], [9.469, 4.815, 18.764], [2.88, 9.268, 22.885], [3.904, 2.556, 18.456], [9.654, 4.155, 20.68], [1.19, 0.004, 21.281], [0.107, 9.778, 18.973], [1.129, 5.427, 23.38], [9.881, 8.015, 24.466], [1.131, 4.053, 24.852], [1.13, 1.61, 24.898], [4.708, 7.945, 13.204], [2.88, 8.016, 24.472], [2.88, 1.294, 23.08], [3.92, 6.102, 15.772], [1.608, 8.834, 18.167], [9.88, 2.76, 24.479], [6.38, 2.76, 24.478], [1.055, 4.956, 21.189], [7.985, 5.959, 14.489], [8.129, 4.053, 24.854], [4.274, 0.794, 16.178], [2.879, 4.017, 22.896], [4.688, 5.442, 21.269], [7.89, 2.904, 20.653], [4.629, 0.178, 23.366], [1.126, 6.866, 24.902], [6.38, 1.294, 23.083], [5.376, 10.014, 17.426], [3.052, 9.941, 20.64], [8.13, 1.611, 24.9], [2.172, 3.122, 21.014], [9.862, 3.495, 15.192], [9.092, 5.952, 16.178], [7.275, 4.099, 14.321], [1.129, 9.306, 24.838], [9.89, 0.47, 20.344], [8.13, 0.181, 23.366], [8.008, 0.046, 21.238], [6.324, 9.559, 19.308], [3.316, 6.268, 20.05], [2.88, 2.76, 24.476], [5.063, 5.576, 17.098], [6.218, 8.78, 20.929], [7.627, 2.542, 16.682], [7.232, 10.21, 16.763], [2.955, 4.199, 19.566], [8.958, 5.954, 12.766], [8.25, 2.864, 15.058], [3.138, 9.96, 13.786], [1.872, 9.526, 16.264], [4.604, 8.008, 20.831], [2.205, 2.122, 17.588], [8.193, 5.333, 21.329], [4.69, 3.918, 17.289], [6.752, 8.692, 11.715], [0.269, 2.403, 20.499], [1.416, 6.604, 14.454], [1.711, 1.524, 14.849], [8.316, 0.996, 17.199], [1.454, 7.006, 17.344], [2.827, 0.18, 15.267], [5.302, 2.884, 20.286], [2.094, 6.078, 15.896], [5.709, 3.808, 10.565], [8.264, 5.88, 17.829], [4.952, 8.761, 15.926], [1.646, 4.423, 16.223], [5.736, 8.736, 14.375], [6.66, 5.964, 16.507]]}, "structure_after_r2SCAN": {"cell_angstrom": [10.5, 10.5, 30.0], "elements": "O O Si O Si O O O O O Si Si O O O O O O O Si O O Si O O O O O Si O O O O Si O Si O Si O O Si O O O Si O O O Si O Si Si Si Si Si O O O O O O O O O Si Si Si Si O Si O Si Hf O O O Hf Hf O O O O O O Hf Hf O O O O O O O O O O O O O O O Hf Hf O O Hf Hf O O Hf Hf O O O Hf O O Hf Hf Hf O Hf O O O O O Hf O O Hf Hf O Hf O O O O Hf Hf O O Hf Hf Ge Mo O O O O Ge O O O O O O O O O O Ge O Mo O Mo O Mo O O Ge O", "tags": "0001001101111000001110110011010100000101011001001011111111001111100000001122122121212221211112212222221121111222212211221121211222112111121211121111111111111111111111111111", "positions_angstrom": [[3.497, 2.172, 6.193], [4.709, 10.22, 8.52], [0.591, 2.062, 8.555], [7.513, 2.562, 9.313], [2.102, 1.363, 6.203], [1.678, 7.81, 5.096], [0.7, 2.07, 10.142], [3.702, 4.047, 12.069], [9.574, 1.588, 8.212], [8.452, 0.202, 10.321], [7.008, 4.035, 9.653], [9.41, 5.25, 11.412], [5.684, 6.045, 11.873], [1.025, 2.388, 5.538], [9.637, 4.157, 6.286], [4.038, 8.484, 5.748], [7.383, 0.137, 8.162], [5.687, 0.768, 6.353], [4.602, 8.09, 10.624], [4.728, 4.912, 11.194], [10.127, 6.219, 10.33], [10.448, 8.305, 8.828], [4.642, 1.038, 9.562], [8.103, 4.756, 10.572], [1.365, 6.654, 7.476], [8.922, 6.267, 7.907], [8.344, 8.054, 10.055], [2.256, 7.758, 9.761], [2.509, 8.99, 5.854], [8.776, 9.798, 12.549], [2.26, 10.498, 5.328], [3.434, 1.728, 10.428], [4.19, 7.248, 8.124], [8.236, 1.189, 9.03], [9.948, 6.637, 5.561], [6.011, 10.142, 7.495], [7.526, 5.428, 5.867], [3.742, 7.174, 9.646], [5.747, 3.474, 6.268], [3.592, 9.878, 18.793], [4.978, 2.168, 6.808], [6.971, 5.369, 19.036], [10.455, 4.061, 11.712], [4.911, 2.234, 8.451], [9.001, 5.64, 6.415], [7.225, 7.758, 14.473], [5.216, 6.1, 6.228], [1.629, 1.094, 7.752], [0.477, 2.546, 11.664], [0.963, 3.523, 7.915], [5.496, 7.672, 11.882], [9.406, 7.152, 9.218], [5.822, 0.898, 12.413], [3.392, 2.455, 11.902], [8.123, 9.287, 11.105], [3.82, 5.634, 10.079], [6.031, 10.353, 13.648], [1.882, 2.335, 12.42], [6.573, 4.87, 8.321], [2.074, 9.091, 7.406], [7.275, 1.619, 12.362], [5.604, 0.548, 10.806], [9.921, 1.628, 12.407], [4.518, 1.76, 12.841], [8.62, 0.884, 12.95], [6.244, 4.941, 6.714], [4.938, 7.596, 6.756], [1.471, 7.997, 8.401], [6.199, 8.6, 7.028], [1.042, 6.544, 5.877], [1.518, 5.007, 5.593], [0.704, 3.779, 6.313], [6.631, 4.618, 20.864], [5.151, 0.262, 21.425], [6.588, 6.713, 23.272], [10.088, 4.19, 23.082], [6.832, 1.492, 20.29], [8.337, 5.598, 23.564], [8.333, 9.477, 25.018], [7.657, 7.836, 21.05], [6.587, 4.189, 23.08], [8.509, 1.246, 14.54], [3.087, 6.713, 23.274], [4.505, 6.634, 18.662], [4.836, 5.599, 23.564], [1.336, 0.35, 23.55], [8.34, 7.038, 25.084], [8.594, 1.198, 19.125], [10.086, 1.47, 23.264], [8.701, 7.55, 18.5], [2.367, 8.128, 20.2], [5.725, 1.413, 18.57], [10.217, 1.201, 16.954], [4.834, 9.478, 25.022], [4.837, 7.037, 25.087], [3.194, 1.671, 20.328], [6.584, 9.441, 23.068], [4.835, 4.224, 25.033], [10.087, 6.716, 23.262], [4.835, 1.782, 25.079], [10.087, 9.444, 23.066], [6.588, 8.188, 24.654], [0.936, 2.624, 16.333], [9.65, 4.94, 18.918], [3.087, 9.439, 23.068], [4.062, 2.652, 18.594], [9.854, 4.322, 20.841], [1.402, 0.176, 21.471], [0.316, 9.93, 19.167], [1.336, 5.598, 23.563], [10.087, 8.186, 24.649], [1.338, 4.224, 25.035], [1.336, 1.782, 25.081], [4.776, 7.936, 13.301], [3.087, 8.187, 24.655], [3.086, 1.465, 23.262], [4.099, 6.258, 16.022], [1.791, 8.942, 18.368], [10.087, 2.932, 24.662], [6.586, 2.931, 24.66], [1.284, 5.13, 21.363], [8.102, 6.02, 14.577], [8.335, 4.224, 25.036], [4.422, 0.934, 16.394], [3.085, 4.189, 23.079], [4.89, 5.598, 21.447], [8.104, 3.075, 20.809], [4.835, 0.349, 23.548], [1.332, 7.037, 25.084], [6.586, 1.465, 23.266], [5.582, 10.134, 17.561], [3.259, 10.082, 20.81], [8.336, 1.782, 25.082], [2.38, 3.259, 21.193], [9.994, 3.532, 15.234], [9.225, 6.033, 16.284], [7.374, 4.177, 14.478], [1.335, 9.477, 25.021], [10.105, 0.624, 20.527], [8.336, 0.352, 23.549], [8.214, 0.23, 21.418], [6.514, 9.682, 19.471], [3.469, 6.387, 20.265], [3.086, 2.931, 24.658], [5.253, 5.704, 17.336], [6.412, 8.949, 21.107], [7.824, 2.628, 16.799], [7.44, 10.323, 16.951], [3.161, 4.318, 19.748], [8.996, 5.95, 12.813], [8.372, 2.915, 15.141], [3.328, 9.988, 13.984], [2.062, 9.605, 16.464], [4.799, 8.173, 21.039], [2.329, 2.327, 17.733], [8.397, 5.495, 21.506], [4.857, 4.049, 17.489], [6.758, 8.65, 11.734], [0.475, 2.569, 20.683], [1.632, 6.92, 14.711], [1.93, 1.59, 14.978], [8.534, 1.109, 17.353], [1.668, 7.067, 17.621], [3.02, 0.243, 15.444], [5.525, 3.029, 20.441], [2.274, 6.234, 16.101], [5.702, 3.808, 10.562], [8.449, 5.99, 17.951], [5.122, 8.943, 16.011], [1.754, 4.569, 16.232], [5.819, 8.784, 14.415], [6.819, 6.098, 16.675]]}, "run_times": ["melt and quench of 2 cells with the learned potential PET-MAD, 64 runs (172 atoms): 2,213 to 8,244 s each on 4 vCPUs (AMD EPYC, Intel Xeon).", "r²SCAN relaxation, 128 runs (172 atoms): 115 to 1,035 s each on 16 vCPUs (AMD EPYC, Intel Xeon).", "HSE06 single point, 4 runs (172 atoms): 483 to 725 s each on 16 vCPUs (AMD EPYC, Intel Xeon)."]}